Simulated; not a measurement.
{"formula": "Ti6Sn2S", "space_group": "P-62m", "property": "optical response and colour of a metal", "method": {"name": "r²SCAN", "program": "dft", "known_error": "In our tests on 21 metals, its reflectance near 633 nm missed the measured one by 4 percentage points in the median, but by 19 to 28 in copper, TiN and AuAl₂, and in an earlier test by 38 in VN."}, "notes": ["The spectrum is that of independent particles, without local fields or spin–orbit coupling. The free electrons' damping isn't calculated, but taken as 0.1 eV. The transitions between bands are smeared by 0.1 eV, and their lifetimes, which would smooth peaks and dips, are left out.", "A reflectance is a flat surface's at normal incidence, and the colour is that of its mirror reflection in daylight. They and ε are means over polarisations. The film is free-standing and has that mean ε, and the sunlight is AM1.5G. The sphere is far smaller than the wavelength, and a value for a range is a mean over photon energy. The dip is the lowest clear local minimum from 390 to 750 nm, and its place is only rough.", "The lowest plasmon is taken as the first energy at which ε₁ rises through zero with an ε₂ under 2, or under 5 if that zero is sharp. The strongest peak of energy loss can lie far higher. Over 8 eV ε₁ often grazes zero, so the plasmon can be many eV wide, and another zero could have counted. Its energy hasn't been tested against measurement."], "structure": {"cell": {"a": 7.236, "c": 3.411}, "sites": [["Ti", "3f", 0.2402, 0, 0], ["Ti", "3g", 0.6366, 0, 0.5], ["Sn", "2c", "1/3", "2/3", 0], ["S", "1b", 0, 0, 0.5]], "relaxed_in": "r²SCAN", "starting_structure": "a guess, made by putting other elements into another crystal's structure, and relaxing or resizing it with learned potentials"}, "values": {"unscreened_plasma_energy_of_free_electrons_eV": 2.46, "least_unscreened_plasma_energy_over_polarisations_eV": 1.66, "polarisation_of_plasmon_and_onset": "along c", "lowest_plasmon_eV": 18.16, "interband_onset_eV": null, "reflectance_percent": {"450 nm": 51, "550 nm": 49, "633 nm": 58, "650 nm": 59}, "permittivity_at_633_nm": {"ε1": -3.9, "ε2": 21}, "dip_in_reflectance": {"wavelength_nm": 520, "reflectance_percent": 48}, "interband_ε2": {"0.5 eV": 52, "0.75 eV": 52, "1 eV": 39, "1.25 eV": 29, "1.5 eV": 32, "2 eV": 19, "3 eV": 15, "5 eV": 10}, "plasmonic_quality_−ε1/ε2_at_633_nm": 0.19, "colour_CIELAB": {"L*": 76, "a*": 6, "b*": 0, "C*": 6}, "sunlight_absorbed_by_an_opaque_piece_percent": 43, "daylight_through_a_10_nm_film_percent": 26, "width_of_hyperbolic_range_eV": 0.0, "absorption_of_a_small_sphere_in_water_um2_per_um3": {"400 to 700 nm": 14, "700 to 1350 nm": 4.4}, "mean_interband_ε2_from_800_to_2500_nm": 40}, "ground_state": {"method": "r²SCAN", "program": "dft", "energy_above_hull_meV_per_atom": 3, "magnetic_order": "none"}, "notes_on_the_results": {"notes": ["The free electrons' plasma energy is 2.46 eV (1.7 across c and 3.5 along c). The plasmon is given for light polarised along c, where the crystal conducts best. That polarisation's ε₁ first rises through zero at 0.49 eV, but with an ε₂ of 41 that is too damped to count as a plasmon. The lowest zero that is sharp, or has little loss, is the plasmon at 18.16 eV.", "Up to 8 eV, the mean ε₂ of the transitions between bands has local peaks of 11 at 5.0 eV and 9.7 at 6.0 eV. For light polarised along c, the ε₂ of the transitions between bands is already over 1 at 0.3 eV, the lowest energy that is looked at, so no onset is given. A clear window, in which it stays under 1 just above the plasmon, is looked for only where the plasmon lies under 5 eV.", "At 633 nm, depending on the polarisation, it reflects 59% across c and 57% along c, a contrast of 2 points.", "Between 0.5 and 5 eV, a small sphere of it in water absorbs with its most prominent peak at 4.12 eV, where its cross-section for each volume is 54 μm² per μm³ and ε is −1.9 + 7.7i for the polarisation that absorbs most. The sphere's plasmon needs ε₁ near −3.5 and a small ε₂.", "From 5.49 eV to 5.99 eV, ε₁ is negative for one polarisation and positive for another, and that is the widest of several such stretches. But to count as hyperbolic it has to be larger in size than ε₂ in both, and no such range is 0.05 eV wide. Within that stretch it comes nearest at 5.65 eV, where ε is −1.0 + 7.2i across c and 1.1 + 7.8i along c."]}, "run_times": {"this_property": ["r²SCAN single point with independent-particle optics (9 atoms, 468 k-points, 132 bands, k·p interpolation between the k-points): 81 s on 4 vCPUs (AMD EPYC)."]}}